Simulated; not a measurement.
{"formula": "SrLaInO4", "space_group": "Pca2_1", "property": "point defect", "of": {"defect": "interstitial H"}, "method": {"name": "r²SCAN supercell at one k-point, searched from several starting structures in PBEsol, corrected for its size, and set against HSE06's band edges", "program": "VASP 6.6.1, with our DFT code for the band edges and the permittivity, and pydefect 0.10.1 for the correction", "known_error": "Hydrogen's levels were 0.07 eV from measured ones on average in eight semiconductors, though in wide gaps it came out deep where a shallow state is also seen; formation energies were 0.5 eV off for Schottky and Frenkel pairs, nearly all in halides, and a like calculation of neutral oxygen vacancies was 0.8 eV off."}, "notes": ["Charges from +1 to −1 were calculated, in a supercell of 112 atoms whose images lie 11.9 Å apart. There, at one mean-value k-point, away from Γ, VASP relaxed eleven defect structures with PBEsol, and then, with r²SCAN, the best at each charge that the defect held. A relaxation stops, often at its first step in the second functional, once it is predicted to gain under 4 meV more in the first or 8 meV in the second, and that gain is counted. One that runs out of steps may have up to 50 meV left. The size correction (after Kumagai and Oba) uses a static permittivity of 17.6 to 17.9 by axis.", "Only its likeliest places were calculated, so a lower one may have been missed. Only the nearest neighbours are listed, so longer bonds may be left out. HSE06 often makes so wide a gap too narrow, by a few tenths of an eV or, in the widest, by over 2 eV, so levels may lie further from one edge or both than is given, and one just inside the true gap may be missed. The edges' error also passes into the formation energies of charged states, and of those with a shallow or localised carrier.", "The remaining notes are on the crystal's structure and ground state.", "The gap in r²SCAN is typically 20 to 30% too narrow, by our tests."], "caution": "Some of these results are doubtful; see the notes after them.", "values": {"host_band_gap_eV": 4.31, "stable_charges": [1, -1], "transition_levels": [{"charges": "+1/-1", "above_valence_band_eV": 3.08, "below_conduction_band_eV": 1.22}], "formation_energy_with_fermi_level_at_valence_band_top_eV": {"+1": -1.46, "-1": 4.72}, "formation_energy_with_fermi_level_in_mid_gap_eV": 0.7, "growth_for_these_energies": {"favours_the_defect": "most", "chemical_potentials_from_elements_at_0_K_eV": {"H": -0.71}, "in_equilibrium_with": ["H₂ gas at 1000 K and 1 bar"]}}, "structure": {"cell": {"a": 12.557, "b": 5.945, "c": 5.86}, "sites": [["Sr", "4a", 0.1477, 0.2067, 0], ["La", "4a", 0.146, 0.6932, 0.4808], ["In", "4a", 0.0005, 0.2461, 0.4895], ["O", "4a", 0.0281, 0.46, 0.7804], ["O", "4a", 0.0324, 0.9511, 0.69], ["O", "4a", 0.1696, 0.3008, 0.4138], ["O", "4a", 0.1744, 0.7756, 0.0823]], "relaxed_in": "r²SCAN", "starting_structure": "a calculated one from the Materials Project"}, "ground_state": {"method": "r²SCAN", "program": "our DFT code", "energy_above_hull_meV_per_atom": 35, "magnetic_order": "none"}, "notes_on_the_results": {"notes": ["Aligned by the mean electrostatic potential, HSE06's valence-band top lies 0.64 eV below r²SCAN's, and its conduction-band bottom 0.17 eV above r²SCAN's, whose gap is 3.50 eV with the supercell's settings. Unless it is said below, a deep level stays put while those edges move, so its depth changes by that edge's shift.", "The level (+1/−1) takes more than one electron at once (negative U), and there the charge 0 lies 0.66 eV higher with its electron self-trapped (and its self-interaction taken out).", "At a charge of +1, it has 1 O at 0.99 Å. At a charge of −1, it has 2 Sr at 2.33 to 2.39 Å, 2 La at 2.39 to 2.44 Å and 4 O at 2.40 to 2.73 Å.", "These further numbers aren't settled. The distortion that traps the electron costs 1.79 eV, so that its light would peak at 1.96 eV.", "With the Fermi level at the valence-band top, the formation energy is 2.29 eV at a charge of 0. By these runs that charge is never stable.", "H₂ is taken as no richer than at 1000 K and 1 bar, and all else is at 0 K. Steam and hydrogen's other gaseous compounds are counted only as solids at 0 K, so in a crystal that hydrogen reduces easily the true formation energy is higher. With the Fermi level less than 1.46 eV above the valence-band top its energy is below zero, so it would form until it had pushed the Fermi level back."]}, "run_times": {"this_property": ["Our DFT code, r²SCAN single point (28 atoms, 24 k-points): 27 s on 4 vCPUs (Intel Xeon 6975P-C).", "Our DFT code, HSE06 single point with band energies (28 atoms, 18 k-points, bands at 1 k-point): 2.5 min on 16 vCPUs (AMD EPYC).", "Our DFT code, r²SCAN single point with band energies (28 atoms, 75 k-points, bands at 4 k-points): 16 s on 4 vCPUs (AMD EPYC 9R05).", "Our DFT code, r²SCAN DFPT Γ-point phonons, permittivity and Born charges with their ground state (28 atoms, 24 k-points, further k-points of its own for the field's response): 7.1 min on 4 vCPUs (Intel Xeon 6975P-C).", "pydefect, finite-size charge corrections, 15 runs: 2 to 5 s each on 4 vCPUs, summing to 40 s.", "Its runs, timed or not, include those on the perfect crystal, and any on an element, but not those behind its hull of competing phases."]}}